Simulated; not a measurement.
{"formula": "PaOBr3", "space_group": "C2/m", "property": "refractive index and optical absorption", "method": {"name": "r²SCAN+rVV10 by independent particles, moved to HSE06's gap, without excitons, local fields, phonons or spin–orbit coupling", "program": "dft", "known_error": "In our tests on 54 crystals with direct gaps over 1.2 eV, it missed the refractive index measured below the gap by 3% on average, while Abbe numbers were about a quarter too high, and absorption near the edge was often only half the measured."}, "notes": ["The onsets share the error of HSE06's gap. In our three tests on gaps that end in an empty f level, HSE06 without spin–orbit coupling lay 0 to 1.1 eV above the measured optical gap.", "Coordinates of k are in the reciprocal axes of the conventional cell.", "The remaining notes are on the crystal's structure and ground state.", "Few compounds of Pa have been made, so a missing competing phase is likelier than usual.", "Where empty 5f levels set the gap, that in r²SCAN+rVV10 can be far narrower than a hybrid functional's, and we haven't tested it against measurement.", "With spin–orbit coupling a gap in r²SCAN+rVV10 is usually too narrow, so it needn't be nearer the real one than the gap without."], "caution": "Some of these results are doubtful; see the notes after them.", "values": {"refractive_index_at_long_wavelengths": 2.07, "electronic_permittivity": 4.28, "refractive_index_at_589_nm": 2.17, "refractive_index_at_589_nm_by_polarisation": {"at 18° from c": 2.05, "along b": 2.11, "at 10° from a": 2.34}, "birefringence_at_long_wavelengths": 0.245, "birefringence_at_589_nm": 0.287, "abbe_number": 13, "onset_of_direct_absorption_at_1_per_μm_eV": 3.15, "onset_above_band_gap_eV": 0.02, "onset_of_direct_absorption_at_10_per_μm_eV": 3.61, "direct_absorption_at_589_nm_per_μm": 0, "efficiency_of_an_ideal_solar_cell_0.5_μm_thick_by_direct_absorption_percent": 3.0}, "structure": {"cell": {"a": 16.901, "b": 3.992, "c": 9.716, "beta": 118.69}, "sites": [["Pa", "4i", 0.2123, 0, 0.3144], ["O", "4i", 0.2704, 0, 0.585], ["Br", "4i", 0.0403, 0, 0.2492], ["Br", "4i", 0.3796, 0, 0.356], ["Br", "4i", 0.3332, 0, 0.935]], "relaxed_in": "r²SCAN+rVV10", "starting_structure": "a measured one from the Crystallography Open Database"}, "ground_state": {"method": "r²SCAN+rVV10", "program": "dft", "energy_above_hull_meV_per_atom": 0, "magnetic_order": "none"}, "notes_on_the_results": {"notes": ["Every transition is moved up by 1.07 eV, which makes the least direct gap 3.13 eV, as in HSE06. That is also its band gap.", "The transition across r²SCAN+rVV10's least direct gap, at the zone-boundary point k = (1, 0, −0.5), is weak: its Kane energy 2|p|²/m is 0.13 eV, as a mean over polarisations. That is summed over the 2 transitions within about 0.03 eV of the lowest. The first transition at that point whose mean Kane energy is 1 eV or more lies 2.85 eV higher.", "Some polarisation reaches 1 per μm at 3.13 eV, and at 3.38 eV all of them do, a spread of 0.25 eV. The first polarisation lies along b and the last at 3° from a, 90° apart.", "Up to 10 eV, the mean ε₂, smoothed, has peaks of 4.7 at 4.4 eV, 4.4 at 6.7 eV and 2.5 at 9.0 eV.", "Sunlight (AM1.5G) offers 1.2 mA/cm² above the band gap of 3.13 eV, of which a film 500 nm thick on a mirror, with no reflection at its front, absorbs 1.2. With only the radiative loss of a perfect absorber with that gap, a film's efficiency would be 3.0%.", "Local fields would lower the index and the absorption most for light polarised perpendicular to its chains. If p, d or f levels of Pa form a band edge, spin–orbit coupling mixes them, which can brighten a weak or forbidden transition, though not one that parity forbids, and can shrink the spread between polarisations. r²SCAN+rVV10 misplaces the f levels of Pa, so the transitions from or to them are unreliable.", "Spin–orbit coupling, which is left out, narrows the least direct gap by 0.19 eV, and may move the onsets by as much.", "The remaining notes are on the crystal's structure and ground state.", "The crystal's relaxation moved far from the starting structure."]}, "run_times": {"this_property": ["HSE06 single point with band energies (10 atoms, 36 k-points, bands at 4 k-points): 92 s on 16 vCPUs (AMD EPYC).", "r²SCAN+rVV10 single point with independent-particle optics, 2 runs (10 atoms, 60 k-points): 33 s (1 k-point for the optics, 43 empty bands) and 6.8 min (76 empty bands) on 4 vCPUs (AMD EPYC).", "Together these used 54 vCPU-minutes."]}}